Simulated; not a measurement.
{"formula": "Ba3SnTeS4", "space_group": "Cmcm", "property": "point defect", "of": {"defect": "K on Ba's site", "site": ["Ba", "8f", 0, 0.3456, 0.0164]}, "method": {"name": "DD-RSH-CAM supercell at one k-point, with the atoms held where r²SCAN+rVV10 left them after a search in PBEsol, and corrected for its size", "program": "VASP 6.6.1, with our DFT code for the band gap and the permittivities, and pydefect 0.10.1 for the correction", "known_error": "Four deep acceptors' levels were 0.4 to 1.2 eV deeper than measured."}, "notes": ["Only the nearest neighbours are listed, so longer bonds may be left out.", "The remaining notes are on the crystal's structure and ground state.", "The gap in r²SCAN+rVV10 is typically 20 to 30% too narrow, by our tests.", "With spin–orbit coupling a gap in r²SCAN+rVV10 is usually too narrow, so it needn't be nearer the real one than the gap without."], "caution": "Some of these results are doubtful; see the notes after them.", "values": {"host_band_gap_eV": 3.37, "stable_charges": [0, -1], "further_charges_may_be_stable": true, "transition_levels": [{"charges": "0/-1", "above_valence_band_eV": 0.73, "below_conduction_band_eV": 2.64}]}, "structure": {"cell": {"a": 6.968, "b": 16.442, "c": 9.795}, "sites": [["Ba", "4c", 0, 0.0498, 0.25], ["Ba", "8f", 0, 0.3456, 0.0164], ["Sn", "4c", 0, 0.8162, 0.25], ["Te", "4c", 0, 0.504, 0.25], ["S", "8f", 0, 0.1068, 0.5475], ["S", "8g", 0.2264, 0.2313, 0.25]], "relaxed_in": "r²SCAN+rVV10", "starting_structure": "a calculated one from the Open Quantum Materials Database"}, "ground_state": {"method": "r²SCAN+rVV10", "program": "our DFT code", "energy_above_hull_meV_per_atom": 10, "magnetic_order": "none"}, "notes_on_the_results": {"notes": ["Charges from +1 to −1 were calculated, in a supercell of 54 atoms whose images lie 9.8 Å apart. There, at one mean-value k-point, away from Γ, VASP relaxed nine defect structures with PBEsol, and then, with r²SCAN+rVV10, the best at each charge that the defect held. A relaxation stops, often at its first step in the second functional, once it is predicted to gain under 4 meV more in the first or 8 meV in the second, and that gain is counted. One that runs out of steps may have up to 50 meV left. The size correction (after Kumagai and Oba) uses a static permittivity of 13 to 27 by axis. Of two sites it is on the one that is lowest at a charge of −1, by 0.14 eV in PBEsol. Its other charges were started only there, and on another site its levels may differ.", "VASP then ran DD-RSH-CAM on two of the defect's structures and on the perfect cell, with the atoms held. Those are the states that were stable in r²SCAN or might become so, and the hybrid hasn't tested any other charge. The valence-band top is the perfect cell's highest level, moved by r²SCAN's step from its k-point to the true top, and the gap of 3.4 eV is DD-RSH-CAM's by our DFT code. These values leave out spin–orbit coupling, which narrows the ground state's gap by 0.13 eV. DD-RSH-CAM's share of exact exchange falls from 100% at short range to 19% at long range, which is the inverse of the crystal's electronic permittivity, and is half way between at 0.4 Å.", "As the Fermi level rises through the gap, the defect's charge goes from 0 to −1. (0/−1) lies 0.73 eV above the valence-band top and 2.64 eV below the conduction-band bottom. No positive state was found to be stable in the gap (but no starting structure put a second hole into the first one's distortion).", "Counting from the valence-band top, the study from r²SCAN+rVV10's energies, in HSE06's gap of 2.8 eV, has (0/−1) at 0.68 eV. That puts (0/−1) 2.08 eV below HSE06's conduction-band bottom. That study's energy at a charge of 0 isn't plain r²SCAN's, whose self-interaction tends to spread a carrier. The trapped hole's energy is taken from its orbital, as calculated in the same structure without that carrier.", "At a charge of −1, it has 7 S at 3.45 to 4.02 Å, 2 Te at 3.48 to 3.60 Å and 1 Sn at 3.70 Å, where Ba had 7 S at 3.36 to 3.98 Å, 2 Te at 3.47 to 3.60 Å and 1 Sn at 3.73 Å. At a charge of 0, with one unpaired electron and 94% of the atoms' spin on two Te, it has 7 S at 3.39 to 4.13 Å, 2 Te at 3.65 to 4.03 Å and 1 Sn at 3.70 Å, where Ba had 7 S at 3.36 to 3.98 Å, 2 Te at 3.47 to 3.60 Å and 1 Sn at 3.73 Å.", "With self-interaction taken out, the study in r²SCAN traps a hole 0.68 eV from the valence-band top, at a charge of 0. Methods can differ by half an eV or more on such a carrier, even on one structure."]}, "run_times": {"this_property": ["Our DFT code, r²SCAN DFPT permittivity and Born charges with their ground state (18 atoms, 36 k-points, further k-points of its own for the field's response): 70 s on 16 vCPUs (AMD EPYC).", "Our DFT code, RPA@r²SCAN dielectric matrix at one q-point with its ground state (18 atoms, 3 k-points, 2,340 empty bands, 100 eV screening cutoff): 73 s on 16 vCPUs (AMD EPYC).", "Our DFT code, DD-RSH-CAM single point (18 atoms, 32 k-points): 2.5 min on 32 vCPUs (Intel Xeon).", "Our DFT code, r²SCAN single point, 2 runs (18 atoms): 21 s (72 k-points) and 22 s (24 k-points) on 4 vCPUs (AMD EPYC).", "Our DFT code, r²SCAN single point with band energies (18 atoms, 24 k-points, bands at 49 k-points): 18 s on 16 vCPUs (AMD EPYC).", "Our DFT code, r²SCAN single point with band energies (18 atoms, 24 k-points, bands at 8 k-points): 21 s on 4 vCPUs (AMD EPYC).", "Our DFT code, HSE06 single point (18 atoms, 32 k-points): 1.9 min on 32 vCPUs (Intel Xeon).", "Our DFT code, r²SCAN single point with band energies (18 atoms, 45 k-points, bands at 4 k-points): 22 s on 4 vCPUs (Intel Xeon).", "Our DFT code, r²SCAN DFPT Γ-point phonons, permittivity and Born charges with their ground state (18 atoms, 36 k-points, further k-points of its own for the field's response): 56 s on 16 vCPUs (AMD EPYC).", "Our DFT code, r²SCAN DFPT Γ-point phonons with their ground state (18 atoms, 120 k-points): 73 s on 16 vCPUs (AMD EPYC).", "pydefect, finite-size charge corrections, 20 runs: 2 to 6 s each on 4 vCPUs, summing to 68 s.", "Its runs, timed or not, include those on the perfect crystal, and the semilocal search for the defect's structures."]}}